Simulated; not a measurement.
{"series": "on bare W(110): SiH₂Cl₂ loses one Cl after another, the first as it arrives from the gas", "what_changes": "the number of ligands already lost", "about": "These values are gathered from the members' own records, and the series may have further members that aren't given here. A pair of members is compared in the methods that have both. The methods disagree on it if two put it in opposite orders, each by more than any stated margin, and it's otherwise too close to tell if one is within that margin. Signs are counted likewise. A percentage is null where the mean size is within the margin. Agreement between methods doesn't show that they're right.", "quantities": [{"quantity": "the reaction energy, in eV", "methods_and_checks": [{"for": ["0"], "about": "Plane-wave PAW DFT on slabs in the DFT code, with no zero-point terms. A learned potential proposed the structures, r²SCAN+rVV10 converged them, and any other method is a single point on those. This sort of step missed our check against measurements. Against 10 barriers from the gas to the dissociation of H₂, CH₄ and NH₃ on elemental metals, derived from experiments, r²SCAN+rVV10 was off by 0.34 eV on average (55% of their mean size), and too low in 9. Of 24 differences over 0.3 eV between those cases, r²SCAN+rVV10 had the right sign in 24, and was off by 0.26 eV (35%) on average. Most of the references are for a rigid face, where ours relaxes. That of H₂ on Ru is on the way in from the gas, where ours is a later saddle. No precursor was checked. RPBE has no dispersion term, so can put a state that dispersion binds, as it does a large adsorbed molecule, far too high. The methods' agreement is therefore also counted without it."}, {"for": ["1"], "about": "Plane-wave PAW DFT on slabs in the DFT code, with no zero-point terms. A learned potential proposed the structures, r²SCAN+rVV10 converged them, and any other method is a single point on those. This sort of step hasn't been checked against measurements. Where 17 of our saddles' energies from the gas were set against experiments, mostly for small molecules on silicon and metals, r²SCAN+rVV10 was off by 0.38 eV on average (70% of their mean size), and too low in 16. On the same structures the error was 0.30 eV (55%) in rev-vdW-DF2, 0.28 eV (51%) in RPBE. RPBE has no dispersion term, so can put a state that dispersion binds, as it does a large adsorbed molecule, far too high. The methods' agreement is therefore also counted without it."}], "members": [{"member": "0", "note": "Its own record lists a doubt.", "r²SCAN+rVV10": -3.97, "rev-vdW-DF2": -3.44, "RPBE": -2.44}, {"member": "1", "note": "Its own record lists a doubt.", "r²SCAN+rVV10": -0.88, "rev-vdW-DF2": -0.82, "RPBE": -0.52}], "agreement": {"margin": 0.03, "all methods but RPBE": {"on_each_member's_sign": {"agree": 2, "disagree": 0}, "on_each_pair's_order": {"agree": 1, "disagree": 0}}, "all methods": {"on_each_member's_sign": {"agree": 2, "disagree": 0}, "on_each_pair's_order": {"agree": 1, "disagree": 0}}, "rev-vdW-DF2 against r²SCAN+rVV10": {"on_each_member's_sign": {"agree": 2, "disagree": 0}, "on_each_pair's_order": {"agree": 1, "disagree": 0}, "mean_difference": 0.295, "mean_absolute_difference_as_percent_of_the_mean_size": 12.2, "mean_absolute_difference_in_changes_between_members_as_percent_of_their_mean_size": 15.2}, "RPBE against r²SCAN+rVV10": {"on_each_member's_sign": {"agree": 2, "disagree": 0}, "on_each_pair's_order": {"agree": 1, "disagree": 0}, "mean_difference": 0.945, "mean_absolute_difference_as_percent_of_the_mean_size": 39.0, "mean_absolute_difference_in_changes_between_members_as_percent_of_their_mean_size": 37.9}}}]}